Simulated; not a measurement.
{"formula": "La2Ni3IrSn4", "space_group": "P-4m2", "property": "Mössbauer parameters", "of": {"nucleus": "119Sn"}, "method": {"name": "r²SCAN", "program": "dft", "known_error": "In our tests its isomer shifts missed 27 measured ones by 0.12 mm/s on average, and its splittings were typically a quarter off, and too large for tin(II)."}, "notes": ["The parameters are for atoms at rest. Velocities are for the γ ray of 23.87 keV. The splitting has the sign of eQVzz, for the excited level's tabulated quadrupole moment Q of −132 mb (Stone, IAEA, INDC(NDS)-0833, 2021). A site's number counts its element's sites in the structure's order.", "The hyperfine field rests on the calculated magnetic order, leaves out its orbital and dipolar parts, and isn't given as a value. At Sb in Pd₂MnSb it was 15% too large (Phys. Rev. C 13, OSTI 7362589).", "The isomer shift is against CaSnO₃ or SnO₂, from the density at the nucleus by a straight line that is fitted to the measured shifts of 27 sites. How well it ranks similar crystals hasn't been tested.", "Spin–orbit coupling is left out, which can move the gradients at and beside Ir and Sn. In our tests it moved some heavy elements' by next to nothing, and Bi's in Bi₂Se₃ by over half.", "The gradients are those of the magnetic state, whose order, uneven filling of the orbitals or slight distortion can give a site a gradient or an asymmetry that the structure's symmetry forbids.", "The remaining notes are on the crystal's structure and ground state.", "r²SCAN can give a metal moments that are too large, or that the real one lacks, and can choose the wrong order."], "structure": {"cell": {"a": 4.46, "c": 10.409}, "sites": [["La", "2g", 0, 0.5, 0.2441], ["Ni", "1a", 0, 0, 0], ["Ni", "2g", 0, 0.5, 0.6236], ["Ir", "1b", 0.5, 0.5, 0], ["Sn", "1c", 0.5, 0.5, 0.5], ["Sn", "1d", 0, 0, 0.5], ["Sn", "2g", 0, 0.5, 0.866]], "relaxed_in": "r²SCAN", "starting_structure": "a calculated one from the Alexandria database"}, "values": {"sites": {"Sn1": {"isomer_shift_mm_per_s": 1.71, "quadrupole_splitting_mm_per_s": 1.05, "Vzz_1e21_V_per_m2": -12.6, "asymmetry": 0, "Vzz_axis": "along c", "contact_hyperfine_field_T": null}, "Sn2": {"isomer_shift_mm_per_s": 1.69, "quadrupole_splitting_mm_per_s": 1.07, "Vzz_1e21_V_per_m2": -12.9, "asymmetry": 0, "Vzz_axis": "along c", "contact_hyperfine_field_T": null}, "Sn3": {"isomer_shift_mm_per_s": 1.64, "quadrupole_splitting_mm_per_s": -0.42, "Vzz_1e21_V_per_m2": 4.97, "asymmetry": 0.36, "Vzz_axis": "at right angles to c", "contact_hyperfine_field_T": null}}, "mean_isomer_shift_mm_per_s": 1.67}, "ground_state": {"method": "r²SCAN", "program": "dft", "energy_above_hull_meV_per_atom": 19, "magnetic_order": "ferromagnetic"}, "notes_on_the_results": {"notes": ["At Sn1 the calculation gives a contact hyperfine field of −1.0 T, counted as positive along the crystal's net spin moment.", "At Sn2 the calculation gives a contact hyperfine field of −1.4 T, counted as positive along the crystal's net spin moment.", "At Sn3 the calculation gives a contact hyperfine field of +2.8 T, counted as positive along the crystal's net spin moment.", "By Löwdin's projections, Sn1's valence shell holds 1.39 s and 2.92 p electrons, of which the p orbital along the axis of Vzz holds 1.11 electrons, and the two across it 0.91 each on average; Sn2's valence shell holds 1.39 s and 2.92 p electrons, of which the p orbital along the axis of Vzz holds 1.11 electrons, and the two across it 0.91 each on average; Sn3's valence shell holds 1.39 s and 3.02 p electrons, of which the p orbital along the axis of Vzz holds 1.02 electrons, and the two across it 1.00 each on average. These counts move charge from anions to cations, so they compare only between sites with like neighbours, and to about 0.03 electron. In our tests an imbalance of under 0.2 electron followed the gradient poorly. In a few test crystals an s electron was worth about +3.6 mm/s of shift, and a p electron −0.4."]}, "run_times": {"this_property": ["r²SCAN single point with electric field gradients, 2 runs (10 atoms, spin-polarised): 80 s (968 k-points) and 2.7 min (1,960 k-points) on 16 vCPUs (AMD EPYC).", "r²SCAN single point (10 atoms, 486 k-points, spin-polarised): 70 s on 16 vCPUs (AMD EPYC).", "Together these used 83 vCPU-minutes."]}}